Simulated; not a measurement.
{"formula": "CaYAuGa", "space_group": "P4mm", "property": "electric field gradients and quadrupole couplings", "method": {"name": "r²SCAN", "program": "dft", "known_error": "These runs use's own PAW data, which differ from the ground state's."}, "notes": ["The gradients are for atoms at rest. Vzz is the tensor's principal value of largest size. A coupling is the size of eQVzz/h, for the isotope's tabulated quadrupole moment Q (Stone, IAEA, INDC(NDS)-0833, 2021).", "Spin–orbit coupling is left out, which can move the gradients at and beside Au. In our tests it moved some heavy elements' by next to nothing, and Bi's in Bi₂Se₃ by over half."], "caution": "Some of these results are doubtful; see the notes after them.", "values": {"sites": {"Ca": {"Vzz_1e21_V_per_m2": -0.71, "asymmetry": 0.0, "isotope": "43Ca", "quadrupole_coupling_size_MHz": 0.704, "highest_NQR_line_MHz": 0.151}, "Y": {"Vzz_1e21_V_per_m2": 2.07, "asymmetry": 0.0}, "Au": {"Vzz_1e21_V_per_m2": -3.38, "asymmetry": 0.0, "Vzz_axis": "along c (towards a neighbouring Ga)", "isotope": "197Au", "quadrupole_coupling_size_MHz": 44.7, "highest_NQR_line_MHz": 22.3}, "Ga": {"Vzz_1e21_V_per_m2": -0.4, "asymmetry": 0.0, "isotope": "69Ga", "quadrupole_coupling_size_MHz": 1.67, "highest_NQR_line_MHz": 0.833}}}, "structure": {"cell": {"a": 3.608, "c": 7.233}, "sites": [["Ca", "1a", 0, 0, 0], ["Y", "1a", 0, 0, 0.4929], ["Au", "1b", 0.5, 0.5, 0.2669], ["Ga", "1b", 0.5, 0.5, 0.7319]], "relaxed_in": "r²SCAN", "starting_structure": "a calculated one from the Alexandria database"}, "ground_state": {"method": "r²SCAN", "program": "dft", "energy_above_hull_meV_per_atom": 83, "magnetic_order": "none"}, "notes_on_the_results": {"notes": ["By Löwdin's projections in the DFT code, Au's d orbitals hold 9.62 electrons, and dxy + dx²−y² − (dxz + dyz)/2 − dz² is 0.00, with z along the axis of Vzz. These counts move charge from anions to cations, so they compare only between sites with like neighbours, and to about 0.03 electron. A positive imbalance makes Vzz more positive, but uneven p orbitals, which aren't counted, often outweigh it.", "The gradient at Au is less sure than the known error says. Those of linear gold(I) were 11 to 38% too small, and those of square-planar gold(III) up to 1.9 mm/s off, most of all where the measured one is near zero.", "At Ca, Y and Ga, a coarser mesh of k-points may change the gradient by up to a quarter, or by 0.04 × 10²¹ V/m² where it is small."]}, "run_times": {"this_property": ["r²SCAN single point with electric field gradients (4 atoms, 10,580 k-points): 3.3 min on 4 vCPUs (Intel Xeon).", "r²SCAN single point with electric field gradients on a coarser k-mesh as a check (4 atoms, 4,096 k-points): 52 s on 4 vCPUs (Intel Xeon).", "r²SCAN single point (4 atoms, 2,250 k-points): 56 s on 4 vCPUs (Intel Xeon).", "Together these used 20 vCPU-minutes."]}}